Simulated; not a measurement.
{"formula": "Ni12ZnGe3", "space_group": "P4/mmm", "property": "Bader charges", "method": {"name": "r²SCAN, with Bader's analysis of the density", "program": "our DFT code", "known_error": "In our tests on over 100 crystals, our DFT code's and VASP's mean charges of an element differed by 0.01 e in the median, and by about 0.3 e at most, in perchlorates, where our DFT code's match a calculation with all the electrons."}, "notes": ["A Bader charge is not an oxidation state: in a salt it's usually smaller, and in an alloy it also counts how the atoms share the space.", "Our own script averages the atoms' charges, and gives any maximum of the density on a bond between two like atoms of a non-metal or metalloid to those atoms.", "Electrons between the atoms, as in an electride, count as an atom's unless the density has a maximum there.", "The remaining notes are on the crystal's structure and ground state.", "r²SCAN can give a metal moments that are too large, or that the real one lacks, and can choose the wrong order."], "caution": "The crystal's structure or ground state is in some doubt; see the notes after the results.", "structure": {"cell": {"a": 3.533, "c": 14.145}, "sites": [["Ni", "1a", 0, 0, 0], ["Ni", "1b", 0, 0, 0.5], ["Ni", "2g", 0, 0, 0.2516], ["Ni", "4i", 0, 0.5, 0.1256], ["Ni", "4i", 0, 0.5, 0.375], ["Zn", "1c", 0.5, 0.5, 0], ["Ge", "1d", 0.5, 0.5, 0.5], ["Ge", "2h", 0.5, 0.5, 0.2478]], "relaxed_in": "r²SCAN", "starting_structure": "a calculated one, made by putting other elements into a structure from the Materials Project or the Crystallography Open Database and relaxing it with the learned potential PET-OMat"}, "values": {"mean_charges_e": {"Ni": -0.08, "Zn": 0.32, "Ge": 0.22}, "mean_basin_volumes_Å3": {"Ni": 10.8, "Zn": 10.4, "Ge": 12.3}}, "ground_state": {"method": "r²SCAN", "program": "our DFT code", "energy_above_hull_meV_per_atom": 6, "magnetic_order": "ferromagnetic", "kind_of_order_is_decided_in_this_method": false}, "notes_on_the_results": {"notes": ["The remaining notes are on the crystal's structure and ground state.", "The magnetic order is undecided, since the lowest states are too close to rank with confidence."]}, "run_times": {"this_property": ["Our DFT code, r²SCAN single point with Bader charges (16 atoms, 1,352 k-points, spin-polarised): 3.0 min on 16 vCPUs (Intel Xeon)."]}}